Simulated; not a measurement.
{"formula": "MgZn4Ga4", "space_group": "I4/mmm", "property": "Bader charges", "method": {"name": "r²SCAN, with Bader's analysis of the density", "program": "our DFT code", "known_error": "In our tests on over 100 crystals, our DFT code's and VASP's mean charges of an element differed by 0.01 e in the median, and by about 0.3 e at most, in perchlorates, where our DFT code's match a calculation with all the electrons."}, "notes": ["A Bader charge is not an oxidation state: in a salt it's usually smaller, and in an alloy it also counts how the atoms share the space.", "Our own script averages the atoms' charges, and gives any maximum of the density on a bond between two like atoms of a non-metal or metalloid to those atoms.", "Electrons between the atoms, as in an electride, count as an atom's unless the density has a maximum there."], "structure": {"cell": {"a": 8.599, "c": 3.964}, "sites": [["Mg", "2a", 0, 0, 0], ["Zn", "8i", 0.3435, 0, 0], ["Ga", "8h", 0.3274, 0.3274, 0]], "relaxed_in": "r²SCAN", "starting_structure": "a calculated one from the Alexandria database"}, "values": {"mean_charges_e": {"Mg": 1.56, "Zn": -0.06, "Ga": -0.33}, "mean_basin_volumes_Å3": {"Mg": 6.2, "Zn": 15.8, "Ga": 19.3}}, "ground_state": {"method": "r²SCAN", "program": "our DFT code", "energy_above_hull_meV_per_atom": 98, "magnetic_order": "none"}, "run_times": {"this_property": ["Our DFT code, r²SCAN single point with Bader charges (9 atoms, 648 k-points): 17 s on 4 vCPUs (AMD EPYC)."]}}